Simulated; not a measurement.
{"formula": "Sc5AsS4", "space_group": "Immm", "property": "relaxed structure and formation energy", "method": {"name": "r²SCAN", "program": "dft", "known_error": "On compounds other than oxides and halides in our tests, it missed measured formation enthalpies by 0.06 eV per atom and volumes by 1.6% on average. Its competing phases and elements may have used any of our builds. Put on one zero, their energies agreed within 0.13 meV per atom in nine of ten, but about one magnetic run in fifty ended in another state."}, "notes": ["A learned potential took the relaxation's first steps, and DFT finished it. No distortion of lower symmetry was looked for, except any that an order of spins or orbitals brings, so the crystal may be unstable against one.", "The hull is built from a list of measured and predicted phases of these elements, in the same method. Most of those were relaxed by a learned potential and then loosely by DFT, which in a few left the potential's cell as it was.", "In our tests the cohesive energies of 22 transition metals missed by 0.4 eV per atom on average, and a compound carries its elements' errors in proportion.", "The states at the Fermi level are averaged over about 0.1 eV.", "A label such as Sc1 counts that element's sites, in the structure's order.", "The formation energy is relative to hcp Sc (ferromagnetic in r²SCAN, unlike the real metal; the moments lower that metal by about 40 meV per Sc atom), black As (not its usual form) and orthorhombic S₈.", "Our list of phases has no other structure of this formula, so none was compared."], "values": {"formation_energy_eV_per_atom": -2.012, "energy_above_hull_meV_per_atom": 13, "cohesive_energy_eV_per_atom": 5.49, "band_gap_eV": 0.0, "states_at_fermi_level_per_eV_per_atom": 0.48, "unenhanced_sommerfeld_coefficient_mJ_per_K2_per_mol_of_atoms": 1.13, "density_g_per_cm3": 3.89, "volume_Å3_per_atom": 18.25, "magnetic_order": "none", "dimensions_of_bonding": 3, "is_polar": false, "nearest_neighbours_Å": {"Sc–S": 2.61, "Sc–As": 2.63}, "neighbours": {"Sc1": "2 As at 2.63 Å and 4 S at 2.65 Å [ScAs₂S₄ octahedron]", "Sc2": "6 S (2 at 2.61, 2 at 2.62 and 2 at 2.63 Å) and 12 Sc at 3.67 to 3.73 Å [ScS₆ octahedron]", "Sc3": "4 S (2 at 2.62 and 2 at 2.63 Å), 2 As at 2.67 Å and 12 Sc at 3.67 to 3.81 Å [ScS₄As₂ octahedron]", "As": "6 Sc (2 at 2.63 and 4 at 2.67 Å)", "S1": "6 Sc (2 at 2.62, 2 at 2.63 and 2 at 2.65 Å)", "S2": "6 Sc (2 at 2.61, 2 at 2.62 and 2 at 2.63 Å)"}, "lowest_mixture_of_other_formulas": [{"formula": "ScS", "space_group": "P6_3/mmc", "share_of_atoms": 0.7, "formation_energy_eV_per_atom": -2.123, "structure_is_by_analogy": true}, {"formula": "Sc3As2S", "space_group": "Immm", "share_of_atoms": 0.3, "formation_energy_eV_per_atom": -1.797, "structure_is_from": "OQMD"}], "energy_above_that_mixture_meV_per_atom": 13}, "structure": {"cell": {"a": 3.726, "b": 5.267, "c": 18.601}, "sites": [["Sc", "2a", 0, 0, 0], ["Sc", "4i", 0, 0, 0.2004], ["Sc", "4i", 0, 0, 0.3975], ["As", "2d", 0.5, 0, 0.5], ["S", "4j", 0.5, 0, 0.1011], ["S", "4j", 0.5, 0, 0.2984]], "relaxed_in": "r²SCAN", "before_relaxation": {"source": "a calculated one from the Alexandria database", "space_group": "Immm", "cell": {"a": 3.731, "b": 5.267, "c": 18.677}, "sites": [["Sc", "2a", 0, 0, 0], ["Sc", "4i", 0, 0, 0.1998], ["Sc", "4i", 0, 0, 0.3972], ["As", "2d", 0.5, 0, 0.5], ["S", "4j", 0.5, 0, 0.101], ["S", "4j", 0.5, 0, 0.2982]]}}, "notes_on_the_results": {"notes": ["Through their 2 As and 4 S, Sc1 and Sc3 each share edges with 12 Sc, and corners with 6 Sc (Sc–As/S–Sc 179 to 180°). Through its 6 S, Sc2 shares edges with 12 Sc, and corners with 6 Sc (Sc–S–Sc 179 to 180°).", "The relaxed crystal is itself among the listed phases, one from Alexandria.", "No lower state came from starting with parallel or opposed spins."]}, "run_times": {"relaxation_and_ground_state": ["The learned potential PET-MAD, first guess at the structure, which DFT may not use (10 atoms): 13 s on 4 vCPUs (AMD EPYC).", "r²SCAN single point, 10 runs (10 atoms): from 9 s (200 k-points, light settings) to 26 s (240 k-points, spin-polarised, light settings) on 4 vCPUs (AMD EPYC), summing to 2.5 min.", "r²SCAN single point, 3 runs (20 atoms, spin-polarised, light settings): from 16 s (100 k-points) to 17 s (120 k-points) on 16 vCPUs (AMD EPYC), summing to 49 s.", "r²SCAN relaxation, 2 runs (10 atoms): 10 s (480 k-points, 4 steps) and 11 s (240 k-points, 5 steps) on 16 vCPUs (AMD EPYC).", "r²SCAN single point with band energies (10 atoms, 288 k-points, bands at 216 k-points): 9 s on 16 vCPUs (AMD EPYC).", "Together these used 32 vCPU-minutes."]}}